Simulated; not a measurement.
{"material": "amorphous SiO₂/largely crystalline HfO₂ with an oxide layer of 75% Po and 25% Ga", "family": "dipole layers between amorphous silica and largely crystalline hafnia", "design": {"dopant": "Po", "codopant": "Ga", "share": 25}, "added_cations_1e14_per_cm2": {"Ga": 1.81, "Po": 5.44}, "method": "Learned potentials made this structure. NEP89 quenched the two films, and PET-MAD relaxed them, and then, with every mass set to 25 u, melted the middle of the stack at 5000 K, held it at 3200 K for 4.5 ps, cooled it to 1400 K in 9 ps and then to 100 K, and relaxed it. r²SCAN at 500 eV (PAW, Γ point, dipole correction) then relaxed it for up to 12 steps, towards 0.12 eV/Å. Atoms tagged 0 stayed where the potentials put them, and those tagged 2 moved as one body. The undoped stacks' and crystalline oxides' values were calculated beforehand in the DFT code, with the same PAW files. A threshold shift is the vacuum step of a blank, which is the same stack with a layer of HfO₂, less this stack's.", "check_against_measurements": "This method missed its check: for six elements, differences between mean shifts were 0.32 V off, where 0.25 was allowed and predicting no change gives 0.44. That supports a large change's direction, and not its size. The other quantities are unchecked. No measured shift was compared for Ga. No measured shift was compared for Po.", "limits": "There is no silicon channel, gate metal or fixed charge, and the layer was put at the interface by hand. The potentials have no explicit long-range electrostatics. PET-MAD's energies favour large dipoles more than r²SCAN's do, so it probably exaggerates differences between layers. The slab's free faces can set its gap. The melt's height is fixed by an assumed volume for each oxide, which the added thickness mostly repeats.", "note": "This is one small glass. Its step scatters from glass to glass by 0.6 to 1.2 V, depending on the layer, so only the mean of many is a prediction. A state's shares are as the DFT code divides it among the atoms, and another division would give other shares.", "zero_of_the_shifts": "The blank only adds HfO₂ to HfO₂, which should shift nothing, yet its vacuum step lies 0.26 ± 0.05 V from that of the stack with no layer, for an unknown cause. So the zero of these shifts is unsure by about that much, and those from the blank were mostly more negative than the measured ones.", "threshold_shift_of_all_cells_V": {"mean": -0.705, "standard_error": 0.066, "cells": 123, "mean_from_the_stack_with_no_layer": -0.446}, "r2SCAN": {"vacuum_step_hafnia_less_silica_eV": -1.287, "slab_gap_eV": 3.01, "highest_filled_state_shares": {"O": 0.83, "Si": 0.0, "Hf": 0.04, "Po": 0.13, "Ga": 0.0}, "lowest_empty_state_shares": {"O": 0.46, "Si": 0.03, "Hf": 0.01, "Po": 0.46, "Ga": 0.04}, "threshold_shift_V": -0.373, "largest_force_left_eV_per_angstrom": 0.117, "dopants": {"Ga": {"effective_coordination_number": 3.92, "oxygen_bond_angstrom": 1.855, "share_of_its_oxygens_on_Si": 0.38, "share_of_its_oxygens_on_Hf": 0.62}, "Po": {"effective_coordination_number": 4.38, "oxygen_bond_angstrom": 2.134, "share_of_its_oxygens_on_Si": 0.39, "share_of_its_oxygens_on_Hf": 0.52}}, "Si_O_Si_bridges": 42, "oxygens_on_one_Si": 12, "O_O_bonds": 0}, "structure_from_the_learned_potentials": {"cell_angstrom": [10.5, 10.5, 29.0], "elements": "O O O O O O Si O O O O Si O Si O O O O O O Si Si O O O Si O O Si Si O O Si O O O Si Si O O O Si O Si O Si O O O O O Si Si Si O O Si Si O Si O Si O Si O O O Si O O O Si O Hf Hf O O Hf O Hf Hf O O Hf O O Hf O O O O O Hf Hf Hf O O O O O O Hf O Hf O O O Hf O Hf O Hf Hf Hf O O Hf O O O O O O Hf O O O O O O O O Hf O O O Hf Hf O O Hf Hf O O O O O O O Po Ga Po Ga Po Po O O O O Po O Po O O O O O", "tags": "01110010100100101010101110010100001011001011010001100111001001001101110112221122112222222111111122212222122211122111112121111222112112212122211111111111111111111111111", "positions_angstrom": [[5.513, 0.102, 5.392], [9.716, 0.675, 9.732], [0.336, 6.032, 12.517], [6.511, 6.883, 10.014], [1.048, 9.253, 6.156], [4.401, 6.578, 8.28], [4.323, 3.323, 9.531], [0.268, 1.223, 5.351], [5.056, 10.384, 12.128], [9.171, 1.807, 7.337], [7.974, 6.078, 5.223], [1.665, 2.575, 12.722], [6.774, 4.021, 6.201], [9.333, 6.546, 7.965], [6.351, 2.15, 11.788], [2.059, 8.61, 8.47], [8.147, 9.739, 11.368], [5.366, 3.629, 8.283], [9.169, 6.648, 9.57], [2.837, 3.448, 8.843], [5.271, 7.583, 9.192], [8.251, 4.642, 6.002], [4.504, 4.314, 10.831], [8.187, 7.06, 12.107], [3.154, 3.166, 12.95], [6.03, 10.327, 8.406], [4.247, 4.987, 6.238], [6.322, 0.271, 9.891], [10.263, 1.562, 8.49], [2.597, 8.597, 10.007], [8.074, 7.434, 7.41], [4.642, 2.486, 5.984], [9.298, 1.867, 5.717], [9.106, 3.44, 5.28], [0.116, 9.873, 11.922], [2.879, 0.58, 5.891], [5.469, 1.058, 11.054], [1.604, 6.082, 11.512], [4.71, 0.629, 7.866], [7.489, 8.835, 5.296], [1.858, 0.98, 13.061], [4.408, 0.924, 6.276], [1.726, 7.541, 10.851], [1.675, 10.094, 12.206], [7.22, 0.104, 7.353], [4.001, 4.434, 12.401], [5.75, 8.758, 8.169], [9.016, 5.047, 7.391], [2.831, 7.26, 6.335], [0.225, 3.056, 8.92], [0.533, 3.244, 13.675], [1.318, 0.357, 6.272], [1.547, 7.996, 7.062], [1.479, 3.567, 9.772], [2.963, 5.699, 12.328], [1.402, 2.671, 11.128], [7.268, 7.373, 5.977], [4.265, 6.544, 6.658], [9.186, 1.567, 12.19], [5.257, 3.793, 6.67], [1.049, 0.831, 7.809], [6.312, 4.239, 14.658], [5.643, 7.14, 6.016], [7.098, 10.354, 5.741], [4.331, 1.847, 10.22], [4.183, 8.232, 10.193], [0.276, 7.023, 7.345], [9.414, 0.266, 11.284], [5.171, 4.573, 13.507], [1.348, 5.103, 10.237], [8.124, 0.929, 5.079], [7.949, 6.379, 10.612], [5.711, 2.112, 19.898], [0.484, 1.931, 23.49], [0.485, 7.186, 23.488], [5.737, 3.084, 23.912], [0.399, 9.935, 18.346], [0.434, 0.876, 19.743], [9.238, 8.335, 23.913], [9.235, 9.771, 22.384], [3.95, 1.053, 19.759], [7.52, 8.356, 14.694], [2.23, 8.333, 23.914], [7.484, 7.187, 23.493], [7.484, 0.682, 21.904], [3.984, 0.681, 21.902], [2.235, 4.52, 22.392], [5.735, 8.335, 23.921], [9.235, 5.893, 23.862], [4.824, 8.024, 14.204], [7.186, 0.212, 13.931], [0.324, 6.987, 17.76], [5.754, 3.555, 18.256], [5.781, 8.85, 18.633], [7.473, 0.998, 19.777], [9.286, 7.296, 19.899], [7.488, 3.408, 22.097], [3.985, 5.933, 21.906], [0.488, 5.924, 21.909], [5.813, 10.092, 20.237], [0.486, 3.398, 22.099], [3.984, 7.184, 23.493], [5.732, 0.644, 23.858], [2.234, 9.768, 22.383], [1.826, 4.166, 16.512], [0.484, 8.648, 22.09], [2.237, 5.891, 23.863], [5.736, 4.524, 22.387], [9.231, 2.085, 20.054], [4.072, 6.169, 19.793], [4.209, 7.565, 18.178], [5.734, 9.772, 22.389], [9.238, 4.522, 22.391], [9.216, 8.759, 18.427], [5.773, 7.362, 20.104], [9.13, 4.785, 20.283], [2.424, 3.626, 18.459], [5.752, 4.797, 20.176], [2.233, 3.08, 23.92], [2.567, 8.788, 16.031], [3.985, 3.406, 22.102], [3.984, 2.348, 18.083], [2.358, 4.783, 20.249], [7.458, 6.18, 19.771], [7.498, 4.853, 18.259], [9.234, 0.641, 23.857], [3.986, 8.655, 22.104], [0.484, 0.674, 21.905], [7.527, 3.353, 14.006], [2.145, 2.075, 19.841], [7.484, 5.934, 21.909], [8.946, 1.346, 15.676], [7.833, 10.197, 15.97], [9.235, 3.083, 23.917], [5.733, 5.893, 23.861], [5.818, 3.821, 16.121], [7.485, 1.938, 23.486], [0.473, 6.158, 19.848], [7.484, 8.655, 22.102], [2.233, 0.639, 23.855], [3.984, 1.934, 23.488], [9.098, 3.521, 18.604], [2.249, 10.064, 20.209], [0.226, 2.16, 17.985], [2.208, 7.258, 19.865], [8.145, 4.822, 11.17], [7.148, 5.697, 14.638], [2.394, 10.03, 10.746], [7.48, 2.333, 18.165], [6.733, 9.069, 12.699], [0.481, 5.378, 16.861], [2.389, 8.786, 18.291], [7.613, 1.83, 13.027], [8.97, 5.271, 13.042], [6.126, 7.288, 15.732], [7.577, 10.183, 18.165], [2.353, 9.014, 13.229], [9.221, 9.022, 16.453], [9.641, 4.098, 16.34], [3.649, 9.678, 14.679], [4.044, 4.87, 18.26], [0.218, 2.383, 15.797], [4.05, 10.134, 18.319], [9.166, 10.031, 20.213], [5.884, 9.302, 16.473], [7.38, 7.588, 18.143], [0.457, 4.586, 18.627]]}, "structure_after_r2SCAN": {"cell_angstrom": [10.5, 10.5, 29.0], "elements": "O O O O O O Si O O O O Si O Si O O O O O O Si Si O O O Si O O Si Si O O Si O O O Si Si O O O Si O Si O Si O O O O O Si Si Si O O Si Si O Si O Si O Si O O O Si O O O Si O Hf Hf O O Hf O Hf Hf O O Hf O O Hf O O O O O Hf Hf Hf O O O O O O Hf O Hf O O O Hf O Hf O Hf Hf Hf O O Hf O O O O O O Hf O O O O O O O O Hf O O O Hf Hf O O Hf Hf O O O O O O O Po Ga Po Ga Po Po O O O O Po O Po O O O O O", "tags": "01110010100100101010101110010100001011001011010001100111001001001101110112221122112222222111111122212222122211122111112121111222112112212122211111111111111111111111111", "positions_angstrom": [[5.513, 0.102, 5.392], [9.772, 0.693, 9.743], [0.334, 6.142, 12.458], [6.5, 6.937, 10.024], [1.048, 9.253, 6.156], [4.401, 6.578, 8.28], [4.324, 3.366, 9.513], [0.268, 1.223, 5.351], [5.112, 10.528, 12.15], [9.171, 1.807, 7.337], [7.974, 6.078, 5.223], [1.838, 2.701, 12.646], [6.774, 4.021, 6.201], [9.333, 6.546, 7.965], [6.443, 2.275, 11.652], [2.059, 8.61, 8.47], [8.254, 9.931, 11.418], [5.366, 3.629, 8.283], [9.169, 6.668, 9.564], [2.837, 3.448, 8.843], [5.252, 7.599, 9.191], [8.251, 4.642, 6.002], [4.534, 4.433, 10.74], [8.234, 7.265, 12.038], [3.328, 3.286, 12.883], [6.03, 10.327, 8.406], [4.247, 4.987, 6.238], [6.319, 0.256, 9.9], [10.263, 1.562, 8.49], [2.598, 8.661, 9.988], [8.074, 7.434, 7.41], [4.642, 2.486, 5.984], [9.298, 1.867, 5.717], [9.106, 3.44, 5.28], [0.209, 10.068, 12.016], [2.879, 0.58, 5.891], [5.521, 1.146, 11.027], [1.576, 6.169, 11.438], [4.71, 0.629, 7.866], [7.489, 8.835, 5.296], [2.059, 1.114, 13.007], [4.408, 0.924, 6.276], [1.687, 7.651, 10.84], [1.792, 10.223, 12.165], [7.22, 0.104, 7.353], [4.053, 4.61, 12.296], [5.75, 8.758, 8.169], [9.016, 5.047, 7.391], [2.831, 7.26, 6.335], [0.213, 3.068, 8.916], [0.72, 3.418, 13.56], [1.318, 0.357, 6.272], [1.547, 7.996, 7.062], [1.474, 3.623, 9.724], [2.944, 5.796, 12.235], [1.516, 2.735, 11.077], [7.268, 7.373, 5.977], [4.265, 6.544, 6.658], [9.299, 1.798, 12.138], [5.257, 3.793, 6.67], [1.049, 0.831, 7.809], [6.37, 4.63, 14.498], [5.643, 7.14, 6.016], [7.098, 10.354, 5.741], [4.349, 1.912, 10.23], [4.171, 8.259, 10.194], [0.276, 7.023, 7.345], [9.52, 0.435, 11.324], [5.222, 4.895, 13.364], [1.326, 5.17, 10.171], [8.124, 0.929, 5.079], [7.946, 6.469, 10.612], [6.005, 2.732, 19.718], [0.782, 2.576, 23.257], [0.782, 7.831, 23.255], [6.034, 3.73, 23.678], [0.733, 10.461, 18.147], [0.722, 1.472, 19.532], [9.536, 8.981, 23.68], [9.533, 10.416, 22.151], [4.226, 1.643, 19.547], [7.788, 8.666, 14.616], [2.527, 8.979, 23.681], [7.782, 7.833, 23.26], [7.781, 1.327, 21.67], [4.281, 1.327, 21.668], [2.532, 5.166, 22.158], [6.032, 8.981, 23.687], [9.532, 6.539, 23.628], [5.004, 8.34, 14.264], [7.246, 0.51, 13.83], [0.737, 7.47, 17.485], [6.048, 4.129, 18.113], [6.042, 9.472, 18.432], [7.757, 1.61, 19.57], [9.612, 7.898, 19.604], [7.785, 4.053, 21.863], [4.282, 6.578, 21.673], [0.785, 6.57, 21.675], [6.106, 10.726, 20.017], [0.784, 4.044, 21.866], [4.281, 7.829, 23.259], [6.029, 1.289, 23.625], [2.531, 10.414, 22.15], [2.14, 4.607, 16.288], [0.782, 9.294, 21.857], [2.535, 6.537, 23.629], [6.034, 5.17, 22.154], [9.497, 2.713, 19.896], [4.362, 6.802, 19.562], [4.541, 8.13, 17.893], [6.032, 10.418, 22.156], [9.536, 5.168, 22.157], [9.5, 9.387, 18.222], [6.08, 7.998, 19.882], [9.43, 5.421, 20.036], [2.77, 4.232, 18.222], [6.059, 5.43, 19.946], [2.53, 3.726, 23.686], [2.654, 9.567, 15.873], [4.282, 4.052, 21.869], [4.301, 2.939, 17.909], [2.65, 5.403, 19.997], [7.761, 6.78, 19.54], [7.787, 5.451, 18.016], [9.531, 1.286, 23.624], [4.283, 9.301, 21.87], [0.781, 1.32, 21.672], [7.556, 3.689, 13.845], [2.4, 2.687, 19.557], [7.781, 6.58, 21.676], [9.116, 1.856, 15.386], [8.069, 10.666, 15.768], [9.532, 3.729, 23.683], [6.03, 6.539, 23.628], [5.951, 4.279, 15.986], [7.782, 2.583, 23.253], [0.802, 6.717, 19.586], [7.781, 9.301, 21.869], [2.531, 1.284, 23.622], [4.281, 2.579, 23.254], [9.377, 4.093, 18.414], [2.541, 10.707, 19.991], [0.33, 2.627, 17.78], [2.506, 7.867, 19.638], [8.118, 4.959, 11.262], [7.184, 6.081, 14.448], [2.412, 10.126, 10.665], [7.767, 2.914, 17.956], [6.878, 9.248, 12.699], [0.816, 5.844, 16.61], [2.658, 9.379, 18.047], [7.704, 2.114, 12.915], [8.973, 5.521, 13.068], [6.386, 7.717, 15.778], [7.845, 10.754, 17.938], [2.562, 9.166, 13.138], [9.538, 9.598, 16.242], [9.95, 4.588, 16.049], [3.864, 10.05, 14.422], [4.36, 5.486, 18.035], [0.414, 2.772, 15.64], [4.349, 10.726, 18.11], [9.448, 10.655, 19.962], [6.139, 9.762, 16.278], [7.648, 8.152, 17.863], [0.755, 5.088, 18.39]]}, "run_times": ["melt and quench of 2 cells with the learned potential PET-MAD, 64 runs (167 atoms): 2,151 to 11,276 s each on 4 vCPUs (AMD EPYC, Intel Xeon).", "r²SCAN relaxation, 127 runs (167 atoms): 520 to 3,984 s each on 16 vCPUs (AMD EPYC, Intel Xeon).", "HSE06 single point, 4 runs (167 atoms): 663 to 1,108 s each on 16 vCPUs (AMD EPYC, Intel Xeon)."]}